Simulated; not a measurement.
{"formula": "CoCl2", "space_group": "R-3m", "property": "the gap and the moments in HISS, a hybrid with two range separations", "method": {"name": "a middle-range hybrid, starting from the crystal as relaxed in r²SCAN+U+rVV10 (U = 2.3 eV on Co)", "program": "dft", "run_in": "HISS", "in_general": "HISS has exact exchange only at middle range (Lucero et al., 2012). Spin–orbit coupling and zero-point motion are left out. Allowing for those, in our tests it usually beat HSE06 in main-group semiconductors above 1.5 eV (tetrahedral ones mostly within 0.3), copper and silver halides, and wide-gap ionic crystals, though there it stays too narrow. Narrower gaps were too wide, and transition-metal oxides' by up to 3 eV. The DFT code gives the levels and the moments, and our own scripts find the band edges among them.", "caveats": ["The authors of HISS fitted its three parameters partly to the band gaps of a small set of solids, and this crystal may have been among them."]}, "values": {"band_gap_by_HISS_in_eV": 5.32, "excess_of_the_least_direct_gap_over_the_band_gap_by_HISS_in_eV": 0}, "structure": {"cell": {"a": 3.555, "c": 17.177}, "sites": [["Co", "3a", 0, 0, 0], ["Cl", "6c", 0, 0, 0.2559]], "relaxed_in": "r²SCAN+U+rVV10 (U = 2.3 eV on Co)", "starting_structure": "a measured one from the Crystallography Open Database"}, "notes_on_the_results": {"notes": ["The DFT code calculated the crystal as relaxed in r²SCAN+U+rVV10, with no atom moved and in its magnetic order, in HISS, which has exact exchange only at middle range, on PBE: at most 36%, where two electrons are 0.8 Å apart, and none where they meet or are far apart.", "Band gap (HISS): 5.32 eV, direct. That is in the zone of the magnetic cell, which is twice as large as the crystal's primitive cell and folds its bands. r²SCAN+U+rVV10's own gap is 3.16 eV, and its least direct gap is 3.21 eV.", "Moments in HISS: Co 2.71 (2.67 before) μB, with a net moment of 0.00 μB per formula unit."]}, "run_times": {"this_calculation": ["HISS single point with band energies (6 atoms, 49 k-points, bands at 4 k-points, spin-polarised): 28 s on 16 vCPUs (AMD EPYC)."]}}